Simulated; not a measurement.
{"property": "capture of carriers at a defect's level", "host": "monoclinic HfO₂", "formula": "HfO2", "space_group": "P2_1/c", "defect": "N on a site of O next to Sn on a site of Hf", "symbol": "N_O–Sn_Hf", "level": "(+2/+1)", "lies_on": "site 2 of O's 2 kinds (3 Hf at a mean 2.08 Å in the crystal)", "method": "Every value is calculated by DFT, and not measured, in our plane-wave PAW DFT code. Each is under its method's name: the screened hybrid HSE06; DD-r²SCAN, which is r²SCAN with a share of 1/ε∞ = 0.22 of unscreened exact exchange; the middle-range hybrid HISS; or plain r²SCAN, whose gap is too narrow. The cell has 144 sites, on r²SCAN's lattice, with one mean-value k-point and smooth cutoffs centred on 510 eV (HSE06 and HISS) and 540 eV (DD-r²SCAN and r²SCAN). Each charge's start came from a search of many sites, shapes and spins in r²SCAN and HSE06, on an earlier build. HSE06 relaxed those starts. To find two states that a downhill path joins, one charge's structure is then given the other charge and relaxed. Each method relaxed both states at those spins, and followed each along the line through the minima, with closed shells kept unpolarised. Lower electronic states were searched for at both minima's structures, and not at the other points. The points take a looser SCF tolerance than the default, which moved a test's energy by under 0.2 meV. Where the carrier leaves its orbital on the defect, the difference of the two curves is extended as a straight line. Levels have Kumagai and Oba's correction (Phys. Rev. B 89, 195205), and count from that method's own band edges. The ions beyond the cell are added, as a second vibration that a point charge displaces, to the relaxation energies, Huang–Rhys factors, light, barriers and cross-sections. Cross-sections follow Alkauskas, Yan and Van de Walle (Phys. Rev. B 90, 075202), on each method's anharmonic curves. All take HSE06's electron–phonon coupling with the bands within 26 meV of the edge, uncorrected for the cell's charge, and a point charge's Sommerfeld factor at HSE06's harmonic mean mass. That analysis is by our own code. There is no spin–orbit coupling, dispersion term, vibrational entropy or narrowing of the gap by vibrations.", "lab_check": {"result": "This kind missed most of the marks that were set before it was compared with measurements. Only its levels passed. The figures are HSE06's, mostly for Si, Ge and GaN, and no gate oxide or silicon nitride was checked.", "levels": "Passed in HSE06 and DD-r²SCAN, and missed in the other two. 55 of 57 were found, and missed by 0.13 eV on average (10% of the gap), and by up to 0.67. DD-r²SCAN's missed by 0.13, HISS's by 0.18 and r²SCAN's by 0.28. Differences within a host missed by 0.14 eV, which is 90% of their mean size, though those over 0.2 eV had the right sign in 93% of pairs. The only three in oxides (Ga₂O₃ and ZnO) were all about 0.4 eV too shallow (34 to 71% of their depth). HSE06's gaps of GaN and AlN are 8% too narrow, and the other hybrids' 5 to 16% too wide. Oxides' gaps may be further off.", "relaxation_energies": "Missed. 20 were too large by 0.17 eV on average (53% of the measured mean), as an offset and not a factor, and the other hybrids' were larger still. In GaN about 0.07 eV of that comes from how the measured ones are defined. Changes within a host were good to 28%, and those over 0.1 eV had the right sign in 96% of pairs. Ten phonon energies were 37% too low, largely as they leave out the ions beyond the cell.", "light": "Missed. All 16 energies were too low, by 0.45 eV on average (17%; DD-r²SCAN's missed by 12% and HISS's by 11%) and by up to 1.3 in ZnO, though changes over 0.2 eV within a host all had the right sign. Ten widths in GaN were within 11% on average, but their order was unreliable.", "cross_sections": "Missed badly. 30 of 44 got a value. The 16 that release under three times their relaxation energy were off by a median factor of 10, and by up to 10⁵. The other 14 were off by a median factor of about 6,000, and by up to 10¹⁰ or more, nearly all too low, as were all 7 at attractive centres.", "barriers": "Missed. The cross-sections' own had a value for only 11, which missed by 0.02 eV on average, or as much as their size. Of the 16 classical barriers on the curves, 8 were under 0.1 eV, and the rest were 0.12 to 2.3 eV. So a high barrier or a small cross-section here doesn't show that the real capture is slow."}, "known_error": "A random sample, of 69 levels of 25 defects, was repeated in HSE06 in a cell about twice as large, at one k-point. In gaps over 2 eV the levels moved by 0.3% of the gap on average, the relaxation energies by 1.5% of their mean and the barriers by 5% of theirs. In narrower gaps those were 1.3%, 7% and 27%, the last mostly in a few cases. Cross-sections typically moved under twofold, but at worst by over 10⁵ (in Ge). By the later, fuller set of those repeats, about one in nine distances between the minima, and one in seven Huang–Rhys factors, moved by 10% or more. Searching 26 crossings in all coordinates changed their barriers by about 20% of their mean, and lowered 5 by over 0.1 eV. In a small cell, VASP's HSE06 repeated 172 sums of the two relaxation energies to 0.3% of their mean in the wider gaps, and to 0.5% in the narrower. In one more it ended in another electronic state, and was 55% higher. A barrier that rests on an extended curve is rough. Searching 61 defects again, with three times the random moves, found a lower state at 7 of their 183 stable charges (4%).", "definitions": "Q is the mass-weighted distance along the straight line from the higher charge's minimum (x = 0) to the lower's (x = 1). A charge's relaxation energy is its energy at the other's structure above its own minimum. Its phonon energy is from the cell's curvature along Q about that minimum, and its Huang–Rhys factor counts the phonons in its relaxation. A barrier on the curves is the least classical energy at which the two states meet, with the carrier at its band's edge. Tunnelling or a crossing off the line can make a real activation energy far lower, and a repulsive centre's field adds to it. Marcus's is (released − λ)²/4λ, for the mean relaxation energy λ, where the two are within twofold. A capture is inverted if it releases more than the final charge's relaxation energy. Light's energies are vertical ones, between the level and that band's edge. They're given where they lie in the gap and both charges keep the carrier on the defect, and don't show that it glows. A width is at half height, for a Gaussian. It takes one vibration along the line for all those in the cell, and so is narrower than they would give wherever soft and stiff ones both take part. A cross-section is for direct capture by many phonons alone, into one final structure, and is the coefficient over √(3kT/m), with the density-of-states mass. It leaves out capture through excited or hydrogen-like states, other vibrations, Auger capture and light, so a real one can be far larger. The carrier is taken to be in its band, though many oxides trap holes by themselves. A host's atom between the sites, with an empty site beside it, has sometimes just swung aside by about 1 Å, with its bonds whole. A small v is a vacancy.", "notes_with_values_in_HSE06_unless_they_name_another_method": ["In this host HSE06 traps a hole with no defect, about 0.11 eV from its band's edge. So a defect binds one only by as much as its level is deeper than that.", "Some of these results are doubtful; see the notes after them."], "band_gap_eV": {"HSE06": 5.72, "DD-r²SCAN": 6.58, "HISS": 6.58, "r²SCAN": 4.59}, "level_above_valence_band_eV": {"HSE06": 1.53, "DD-r²SCAN": 2.01, "HISS": 2.09, "r²SCAN": 0.81}, "distance_between_the_minima_u½Å": {"HSE06": 2.65, "DD-r²SCAN": 2.68, "HISS": 2.73, "r²SCAN": 2.51}, "longest_move_of_an_atom_Å": {"HSE06": 0.18, "DD-r²SCAN": 0.18, "HISS": 0.18, "r²SCAN": 0.18}, "part_of_each_relaxation_energy_from_ions_beyond_the_cell_eV": 0.28, "states": [{"charge": 2, "net_spin_μB": 1, "structure_in_HSE06": "One N lies 0.68 Å from a 3-fold site of O, with 1 O at 1.35 Å, 1 Sn at 2.15 Å and 2 Hf at 2.32 to 2.42 Å. One Sn lies on a 7-fold site of Hf, with 6 O at 2.05 to 2.46 Å and 1 N at 2.15 Å. Those two atoms are 2.15 Å apart. Of the host's other atoms, these have drawn apart: Hf–O from 2.14 to 3.17 Å.", "relaxation_is_a_rough_one_from_an_extended_curve_in": "r²SCAN", "relaxation_energy_eV": {"HSE06": 1.33, "DD-r²SCAN": 1.4, "HISS": 1.48, "r²SCAN": 1.15}, "phonon_energy_meV": {"HSE06": 36, "DD-r²SCAN": 36, "HISS": 37, "r²SCAN": 36}, "Huang_Rhys_factor": {"HSE06": 33.0, "DD-r²SCAN": 34.0, "HISS": 36.0, "r²SCAN": 28.0}}, {"charge": 1, "net_spin_μB": 0, "structure_in_HSE06": "One N lies 0.55 Å from a 3-fold site of O, with 1 O at 1.48 Å, 1 Sn at 2.10 Å and 2 Hf at 2.19 to 2.20 Å. One Sn lies on a 7-fold site of Hf, with 6 O at 2.04 to 2.54 Å and 1 N at 2.10 Å. Those two atoms are 2.10 Å apart. Of the host's other atoms, these have drawn apart: Hf–O from 2.14 to 3.08 Å.", "relaxation_energy_eV": {"HSE06": 1.38, "DD-r²SCAN": 1.42, "HISS": 1.49, "r²SCAN": 1.27}, "phonon_energy_meV": {"HSE06": 37, "DD-r²SCAN": 38, "HISS": 38, "r²SCAN": 37}, "Huang_Rhys_factor": {"HSE06": 33.0, "DD-r²SCAN": 34.0, "HISS": 35.0, "r²SCAN": 30.0}}], "electron_capture": {"reaction": "N_O–Sn_Hf(+2) + e⁻ → N_O–Sn_Hf(+1)", "centre": "attractive", "energy_released_eV": {"HSE06": 4.19, "DD-r²SCAN": 4.57, "HISS": 4.49, "r²SCAN": 3.77}, "Marcus's_barrier_eV": {"HSE06": 1.49, "DD-r²SCAN": 1.77, "HISS": 1.52, "r²SCAN": 1.36}, "emitted_light_eV": {"HSE06": 2.82, "DD-r²SCAN": 3.15, "HISS": 3.0, "r²SCAN": 2.5}, "its_width_at_0_K_eV": {"HSE06": 0.58, "DD-r²SCAN": 0.59, "HISS": 0.6, "r²SCAN": 0.57}, "absorbed_light_that_frees_the_carrier_eV": {"HSE06": 5.52, "DD-r²SCAN": 5.97, "HISS": 5.97}, "doubts_on_the_cross_section": "In HSE06 the capture releases over three times its relaxation energy, where one vibration gives far too little, and other routes usually take over. An attractive centre often captures much faster through its hydrogen-like states.", "direct_multiphonon_cross_section_at_300_K_cm²": {"HSE06": "under 1e-24", "DD-r²SCAN": "under 1e-24", "HISS": "under 1e-24", "r²SCAN": "under 1e-24"}, "in_HSE06": {"coupling_eV_per_u½Å": 0.0002, "coupling_taken_at": "N_O–Sn_Hf(+1)", "Sommerfeld_factor_at_300_K": 21.0}}, "hole_capture": {"reaction": "N_O–Sn_Hf(+1) + h⁺ → N_O–Sn_Hf(+2)", "centre": "repulsive", "energy_released_eV": {"HSE06": 1.53, "DD-r²SCAN": 2.01, "HISS": 2.09, "r²SCAN": 0.81}, "barrier_rests_on_an_extended_curve_in": "HSE06 and r²SCAN", "barrier_on_the_curves_eV": {"HSE06": 0.01, "DD-r²SCAN": 0.08, "HISS": 0.07, "r²SCAN": 0.03}, "Marcus's_barrier_eV": {"HSE06": 0.01, "DD-r²SCAN": 0.06, "HISS": 0.06, "r²SCAN": 0.03}, "emitted_light_eV": {"HSE06": 0.2, "DD-r²SCAN": 0.61, "HISS": 0.61}, "absorbed_light_that_frees_the_carrier_eV": {"HSE06": 2.9, "DD-r²SCAN": 3.43, "HISS": 3.58, "r²SCAN": 2.08}, "direct_multiphonon_cross_section_at_300_K_cm²": {"HSE06": 1.3e-17, "DD-r²SCAN": 2.5e-18, "HISS": 2.9e-18, "r²SCAN": 5.4e-18}, "its_range_among_the_hybrids_in_decades": 0.7, "in_HSE06": {"coupling_eV_per_u½Å": 0.021, "coupling_taken_at": "N_O–Sn_Hf(+2)", "Sommerfeld_factor_at_300_K": 0.0014, "coefficient_at_300_K_cm³_per_s": 8.9e-11, "cross_section_cm²": {"150 K": 1.9e-18, "450 K": 3.1e-17}, "its_activation_energy_near_300_K_eV": 0.06}}, "agreement_between_methods": {"the_level_lies": {"in the gap's lower half": "HSE06, DD-r²SCAN, HISS and r²SCAN"}, "the_lower_barrier_on_the_curves_is": {"the hole's": "HSE06, DD-r²SCAN, HISS and r²SCAN"}, "the_electron's_capture_is": {"inverted": "HSE06, DD-r²SCAN, HISS and r²SCAN"}, "the_hole's_capture_is": {"inverted": "HSE06, DD-r²SCAN and HISS", "not inverted": "r²SCAN"}, "range_of_λ_among_the_hybrids_as_percent_of_its_mean": 9}, "atoms_in_HSE06": {"orbital_that_takes_the_carrier": "By Löwdin's projections at x = 0.5 and one k-point, which can make like atoms differ, it has 58% on N1 (mostly p), 12% on O1 (mostly p) and 9% on Hf2 (mostly d), and 1% on the half of the atoms that is furthest from the defect.", "bonds_and_near_distances_that_change_most_Å_from_+2_to_+1": ["Hf2–N1 2.419 → 2.191", "O1–N1 1.352 → 1.478", "Hf1–N1 2.316 → 2.203", "Hf2–O1 2.178 → 2.071", "Hf3–O1 2.300 → 2.202", "Hf2–O10 2.007 → 2.088"], "columns": "atom | place at x = 0, in Å from the defect's middle | move to x = 1, in Å | moments at x = 0 and 1, in μB | Bader charges likewise", "nearest_atoms": ["N1 | 0.72 0.56 -0.56 | -0.09 0.15 -0.02 | 0.59 0.00 | -0.51 -0.94", "Sn1 | -0.72 -0.56 0.56 | 0.07 0.04 -0.05 | 0.01 0.00 | 2.56 2.55", "O1 | 0.79 0.16 -1.85 | 0.04 0.03 -0.10 | 0.18 0.00 | -0.85 -0.95", "O2 | 1.00 -1.63 0.85 | 0.00 -0.03 0.02 | 0.03 0.00 | -1.33 -1.35", "O4 | 0.12 0.33 2.25 | 0.01 0.00 0.01 | 0.00 0.00 | -1.35 -1.35", "O5 | -1.80 -1.99 1.70 | 0.02 0.01 -0.02 | 0.00 0.00 | -1.39 -1.39", "O6 | -2.26 0.64 1.42 | 0.03 0.00 -0.02 | 0.00 0.00 | -1.38 -1.39", "Hf1 | 2.27 2.18 0.04 | -0.07 -0.03 -0.03 | 0.01 0.00 | 2.74 2.74", "Hf2 | -0.43 1.94 -2.18 | 0.03 -0.09 0.04 | 0.06 0.00 | 2.72 2.71", "O7 | -1.85 0.73 -1.21 | -0.11 -0.01 -0.05 | 0.02 0.00 | -1.39 -1.39", "O8 | 1.40 2.77 -1.83 | 0.02 0.06 -0.03 | 0.02 0.00 | -1.36 -1.37", "O9 | 3.33 0.61 -1.15 | 0.01 0.00 0.01 | 0.01 0.00 | -1.39 -1.39", "Hf3 | 2.72 -0.91 -2.49 | -0.05 0.02 0.03 | 0.01 0.00 | 2.77 2.77", "O10 | -1.00 3.26 -3.58 | 0.01 0.00 0.01 | 0.00 0.00 | -1.39 -1.41"]}, "curves_in_HSE06": {"columns": "x | Q in u½Å | the cell's energy in eV above its own minimum, of N_O–Sn_Hf(+2) | of N_O–Sn_Hf(+1). Brackets mark a point that the curve leaves out, as one charge's electrons are changing their state there or before it, and a dash one that wasn't obtained.", "points": ["-1.56 | -4.14 | 2.589 | 6.422", "-1.14 | -3.02 | 1.395 | 4.639", "-0.74 | -1.97 | 0.598 | 3.172", "-0.36 | -0.95 | 0.141 | 1.979", "0.00 | 0.00 | 0.000 | 1.093", "0.25 | 0.66 | 0.067 | 0.624", "0.50 | 1.32 | 0.268 | 0.281", "0.75 | 1.98 | 0.598 | 0.071", "1.00 | 2.65 | 1.047 | 0.000", "1.35 | 3.58 | (1.812) | 0.146", "1.71 | 4.53 | – | 0.609", "2.07 | 5.47 | – | 1.410", "2.44 | 6.45 | – | 2.611"]}, "host_crystal": {"primitive_cell_Å": ["5.1136 0.0000 -0.0068", "0.0000 5.1816 0.0000", "-0.8647 0.0000 5.2237"], "supercell_matrix": [[-1, 2, -1], [1, 2, 1], [2, -1, -1]], "nearest_image_Å": 12.4, "means_over_directions_in_r²SCAN": {"optical_permittivity": 4.55, "static_permittivity": 17.6, "mean_longitudinal_optical_phonon_meV": 83}, "masses_of_one_band_and_valley_in_HSE06": {"electron": {"density_of_states": 1.6, "harmonic_mean": 1.3}, "hole": {"density_of_states": 3.1, "harmonic_mean": 2.7}}}, "notes_on_the_results": {"notes_with_values_in_HSE06_unless_they_name_another_method": ["This N_O–Sn_Hf(+2) lies 0.17 eV above the lowest that was found at that charge, and so is metastable. The level between the two charges' lowest states is at 1.70 eV from the valence band's edge."]}, "run_times": ["HSE06 relaxation and search for lower electronic states in our DFT code, 4 runs (144 atoms): 33 to 42 s each on one H100.", "HSE06 in our DFT code: both charges' relaxations, the points of both curves, and the searches for lower electronic states (144 atoms): 233 s on one H100.", "HSE06 relaxation of the perfect supercell, and band edges in the primitive cell, in our DFT code (144 atoms): 19 s on one H200.", "HSE06 electron–phonon couplings with the band edges in our DFT code (144 atoms): 192 s on one H100.", "DD-r²SCAN in our DFT code: both charges' relaxations, the points of both curves, and the searches for lower electronic states (144 atoms): 304 s on one H100.", "DD-r²SCAN relaxation of the perfect supercell, and band edges in the primitive cell, in our DFT code (144 atoms): 17 s on one H200.", "HISS in our DFT code: both charges' relaxations, the points of both curves, and the searches for lower electronic states (144 atoms): 305 s on one H100.", "HISS relaxation of the perfect supercell, and band edges in the primitive cell, in our DFT code (144 atoms): 49 s on one H200.", "r²SCAN in our DFT code: both charges' relaxations, the points of both curves, and the searches for lower electronic states (144 atoms): 1,387 s on 32 vCPUs (Intel Xeon 6975P-C).", "r²SCAN relaxation of the perfect supercell, and band edges in the primitive cell, in our DFT code (144 atoms): 20 s on 32 vCPUs (AMD EPYC)."]}